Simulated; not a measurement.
{"formula": "LiB3O5", "space_group": "Pna2_1", "property": "a U for most anions' p and metals' d shells, and the gap", "method": {"name": "ACBN0, starting from the crystal as relaxed in r²SCAN", "program": "Octopus 16.4; Quantum ESPRESSO 7.5", "run_in": "PBEsol+U by ACBN0", "as_run": ["Octopus calculated a U, less its J, for each shell below, from its own orbitals and occupations by ACBN0, self-consistently in PBEsol, without spin or spin–orbit coupling and with no atom moved."], "by_quantity": ["band gap: PBEsol with ACBN0's U's"], "in_general": "ACBN0 gives most anions' p shells and most metals' filled or filling d shells a U, from their Hartree–Fock energy, self-consistently in PBEsol without spin–orbit coupling. Its orbitals aren't orthogonalised, which can change gaps by 1 eV. A magnet starts from its ground state's order, and its orbitals' states aren't searched. On 67 crystals, four magnetic, our tests missed measured gaps by 0.5 eV on average, and by up to 2.4. Octopus calculates the U's and the bands, and Quantum ESPRESSO checks the gap with the same U's. Our own scripts read the gaps from them."}, "notes": ["Octopus calculated a U, less its J, for each shell below, from its own orbitals and occupations by ACBN0, self-consistently in PBEsol, without spin or spin–orbit coupling and with no atom moved.", "The band edges were sought on the k-mesh, and at the ground state's own edges and nearest valleys."], "structure": {"cell": {"a": 8.384, "b": 7.346, "c": 5.188}, "sites": [["Li", "4a", 0.0826, 0.0684, 0], ["B", "4a", 0.0093, 0.6647, 0.1367], ["B", "4a", 0.1576, 0.7486, 0.7589], ["B", "4a", 0.1949, 0.4422, 0.9405], ["O", "4a", 0.0589, 0.7986, 0.9628], ["O", "4a", 0.0853, 0.5032, 0.141], ["O", "4a", 0.1164, 0.2941, 0.7932], ["O", "4a", 0.1601, 0.8733, 0.5635], ["O", "4a", 0.2405, 0.5901, 0.7595]], "relaxed_in": "r²SCAN", "starting_structure": "a measured one from the Crystallography Open Database"}, "values": {"band_gap_by_ACBN0_in_eV": 9.01, "mean_U_of_the_most_electronegative_anion's_p_shell_by_ACBN0_in_eV": 8.8}, "notes_on_the_results": {"notes": ["Hubbard U: O1 2p 8.90, O2 2p 8.57, O3 2p 8.77, O4 2p 8.96 and O5 2p 8.76 eV. No other shell gets one. A state counts towards a U by its share on that shell, so the U is smaller, often by half, where the shell's band mixes with another.", "Band gap: those U's give 9.01 eV (Quantum ESPRESSO, which checks it, gives 9.03 eV). It is indirect, and the least direct one is 9.23 eV. In plain PBEsol, on the same structure, the gap is 6.42 eV."]}, "run_times": {"this_calculation": ["Octopus, PBEsol ACBN0 self-consistent DFT+U ground state with a second run without U (36 atoms, 16 k-points, 32×44×50 real-space grid): 29 min on 16 vCPUs (AMD EPYC)."]}}